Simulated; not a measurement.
{"formula": "LaF3", "space_group": "Pnma", "property": "relaxed structure and formation energy", "method": {"name": "r²SCAN", "program": "dft", "known_error": "On oxides and halides in our tests, it missed measured formation enthalpies by 0.07 eV per atom and volumes by 1% on average. Its competing phases and elements may have used any of our builds. Put on one zero, their energies agreed within 0.13 meV per atom in nine of ten, but about one magnetic run in fifty ended in another state."}, "notes": ["DFT took every step of the relaxation. No distortion of lower symmetry was looked for, except any that an order of spins or orbitals brings, so the crystal may be unstable against one.", "The hull is built from a list of measured and predicted phases of these elements, in the same method. Most of those were relaxed by a learned potential and then loosely by DFT, which in a few left the potential's cell as it was.", "A label such as F1 counts that element's sites, in the structure's order.", "The formation energy is relative to double hcp La and F₂ molecules.", "The gap of a halide in r²SCAN is typically 25 to 35% too narrow, by our tests."], "caution": "Some of these results are doubtful; see the notes after them.", "values": {"formation_energy_eV_per_atom": -4.496, "energy_above_hull_meV_per_atom": 12, "cohesive_energy_eV_per_atom": 6.14, "band_gap_eV": 7.21, "gap_is_direct": false, "least_direct_gap_eV": 7.23, "density_g_per_cm3": 5.69, "volume_Å3_per_atom": 14.3, "magnetic_order": "none", "dimensions_of_bonding": 3, "is_polar": false, "nearest_neighbours_Å": {"La–F": 2.44}, "neighbours": {"La": "9 F at 2.44 to 2.50 Å", "F1": "3 La (1 at 2.45, 1 at 2.49 and 1 at 2.50 Å)", "F2": "3 La (1 at 2.44, 1 at 2.48 and 1 at 2.50 Å)"}, "shortest_distances_of_other_pairs_Å": {"La–La": 3.9}, "lowest_mixture_of_other_formulas": [{"formula": "La4F15", "space_group": "R-3c", "share_of_atoms": 0.679, "formation_energy_eV_per_atom": -3.565, "structure_is_by_analogy": true}, {"formula": "LaF2", "space_group": "Fm-3m", "share_of_atoms": 0.321, "formation_energy_eV_per_atom": -3.783, "structure_is_from": "the Materials Project"}], "energy_above_that_mixture_meV_per_atom": -860}, "measured": ["Measured on LaF3 (P-3c1): band gap 9.7 eV.", "Measured on LaF3 (P-3c1): band gap 10.0 eV (approximate).", "Measured on LaF3 (P-3c1): cohesive energy 6.13 eV per atom (heats of formation).", "Measured on LaF3 (P-3c1): density 5.936 g/cm³.", "Measured on LaF3 (hexagonal, P-3c1): density 5.94 g/cm³.", "Measured on LaF3 (P-3c1): formation enthalpy -1732 kJ/mol.", "Measured on LaF3 (P-3c1): formation enthalpy -4.405 eV/atom.", "Measured on LaF3 (hexagonal, P-3c1): formation enthalpy -1731.8 kJ/mol (298 K).", "Measured on LaF3 (P-3c1): volume 13.69 Å³/atom (diffraction).", "Measured on LaF3 (P-3c1): volume 13.80 Å³/atom (diffraction).", "Measured on LaF3 (P-3c1): volume 13.74 Å³/atom (diffraction)."], "structure": {"cell": {"a": 6.995, "b": 7.32, "c": 4.468}, "sites": [["La", "4c", 0.1372, 0.25, 0.0576], ["F", "4c", 0.4847, 0.25, 0.9366], ["F", "8d", 0.1648, 0.5694, 0.9091]], "relaxed_in": "r²SCAN", "before_relaxation": {"source": "a guess, made by putting other elements into another crystal's structure, and relaxing or resizing it with learned potentials", "space_group": "Pnma", "cell": {"a": 7.1, "b": 7.37, "c": 4.26}, "sites": [["La", "4c", 0.1551, 0.25, 0.0292], ["F", "4c", 0.4947, 0.25, 0.9696], ["F", "8d", 0.166, 0.5783, 0.9596]]}}, "notes_on_the_results": {"notes": ["Through its 9 F, La shares faces with 2 La, edges with 2 La, and corners with 8 La.", "Started from a learned potential's guess instead, DFT relaxes the crystal into another form, which isn't clearly lower.", "The crystal lies 12 meV per atom above another structure of this formula, a measured one (COD 9017319) in space group P-3c1. That structure has a formation energy of −4.508 eV per atom and 13.7 Å³ per atom, and is listed with 24 atoms in its primitive cell. On its own mesh of k-points, that structure's gap is 7.1 eV in r²SCAN.", "No moments survive from a start with parallel spins.", "The band gap is indirect, from Γ to a point near k = (0, 0, 0.26). The least direct gap lies at Γ. Here k is in the reciprocal axes of the conventional cell."]}, "run_times": {"relaxation_and_ground_state": ["The learned potential PET-MAD, first guess at the structure, which DFT may not use (16 atoms): 15 s on 4 vCPUs (AMD EPYC).", "r²SCAN single point, 3 runs (16 atoms): from 12 s (54 k-points, spin-polarised) to 14 s (168 k-points) on 4 vCPUs (AMD EPYC), summing to 39 s.", "r²SCAN relaxation, 4 runs (16 atoms): from 10 s (54 k-points, 3 steps) to 16 s (54 k-points, 6 steps) on 4 vCPUs (AMD EPYC), summing to 52 s.", "r²SCAN relaxation (16 atoms, 168 k-points, 2 steps): 6 s on 16 vCPUs (AMD EPYC).", "r²SCAN single point with band energies (16 atoms, 48 k-points, bands at 69 k-points): 13 s on 16 vCPUs (AMD EPYC).", "r²SCAN single point with band energies (16 atoms, 48 k-points, bands at 11 k-points): 10 s on 4 vCPUs (AMD EPYC).", "Together these used 13 vCPU-minutes."]}}